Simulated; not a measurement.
{"series": "The Σ9 (110) twist boundary in bcc crystals", "what_changes": "the crystal", "about": "These values are gathered from the members' own records, and the series may have further members that aren't given here. A pair of members is compared in the methods that have both. The methods disagree on it if two put it in opposite orders, each by more than any stated margin, and it's otherwise too close to tell if one is within that margin. Signs are counted likewise. A percentage is null where the mean size is within the margin. Agreement between methods doesn't show that they're right.", "quantities": [{"quantity": "the boundary's energy, in J/m²", "methods_and_checks": ["DFT at 0 K in the DFT code, on the lowest form that a search with potentials found, but for any that was set aside. r²SCAN relaxed it, and PBEsol and RPBE are single points, scaled to their own bulk volumes. The parted faces keep the boundary's repeat, with no larger reconstruction, and may keep part of the boundary. This sort missed its lab check, of clean boundaries in metals. The median of three of our higher-energy boundaries stood for a polycrystal. The energies were measured hot, and ours are at 0 K. Works of separation are unchecked."], "members": [{"member": "Mo", "r²SCAN": 1.217, "PBEsol": 1.167, "RPBE": 1.079}, {"member": "Nb", "r²SCAN": 0.555, "PBEsol": 0.61, "RPBE": 0.543}, {"member": "Ta", "r²SCAN": 0.565, "PBEsol": 0.602, "RPBE": 0.531}, {"member": "W", "r²SCAN": 1.603, "PBEsol": 1.514, "RPBE": 1.415}], "agreement": {"margin": 0.02, "all methods": {"on_each_member's_sign": {"agree": 4, "disagree": 0}, "on_each_pair's_order": {"agree": 5, "disagree": 0, "too_close_to_tell": 1}}, "PBEsol against r²SCAN": {"on_each_member's_sign": {"agree": 4, "disagree": 0}, "on_each_pair's_order": {"agree": 5, "disagree": 0, "too_close_to_tell": 1}, "mean_difference": -0.0118, "mean_absolute_difference_as_percent_of_the_mean_size": 5.9, "mean_absolute_difference_in_changes_between_members_as_percent_of_their_mean_size": 13.7}, "RPBE against r²SCAN": {"on_each_member's_sign": {"agree": 4, "disagree": 0}, "on_each_pair's_order": {"agree": 5, "disagree": 0, "too_close_to_tell": 1}, "mean_difference": -0.093, "mean_absolute_difference_as_percent_of_the_mean_size": 9.4, "mean_absolute_difference_in_changes_between_members_as_percent_of_their_mean_size": 16.6}}}, {"quantity": "the work of separation, in J/m²", "methods_and_checks": ["DFT at 0 K in the DFT code, on the lowest form that a search with potentials found, but for any that was set aside. r²SCAN relaxed it, and PBEsol and RPBE are single points, scaled to their own bulk volumes. The parted faces keep the boundary's repeat, with no larger reconstruction, and may keep part of the boundary. This sort missed its lab check, of clean boundaries in metals. The median of three of our higher-energy boundaries stood for a polycrystal. The energies were measured hot, and ours are at 0 K. Works of separation are unchecked."], "members": [{"member": "Mo", "r²SCAN": 4.86, "PBEsol": 5.1, "RPBE": 4.21}, {"member": "Nb", "r²SCAN": 4.26, "PBEsol": 4.43, "RPBE": 3.7}, {"member": "Ta", "r²SCAN": 4.86, "PBEsol": 4.91, "RPBE": 4.21}, {"member": "W", "r²SCAN": 5.46, "PBEsol": 5.64, "RPBE": 4.77}], "agreement": {"margin": 0.04, "all methods": {"on_each_member's_sign": {"agree": 4, "disagree": 0}, "on_each_pair's_order": {"agree": 5, "disagree": 0, "too_close_to_tell": 1}}, "PBEsol against r²SCAN": {"on_each_member's_sign": {"agree": 4, "disagree": 0}, "on_each_pair's_order": {"agree": 5, "disagree": 0, "too_close_to_tell": 1}, "mean_difference": 0.16, "mean_absolute_difference_as_percent_of_the_mean_size": 3.3, "mean_absolute_difference_in_changes_between_members_as_percent_of_their_mean_size": 16.1}, "RPBE against r²SCAN": {"on_each_member's_sign": {"agree": 4, "disagree": 0}, "on_each_pair's_order": {"agree": 5, "disagree": 0, "too_close_to_tell": 1}, "mean_difference": -0.638, "mean_absolute_difference_as_percent_of_the_mean_size": 13.1, "mean_absolute_difference_in_changes_between_members_as_percent_of_their_mean_size": 10.8}}}, {"quantity": "the excess volume, in Å³/Å²", "methods_and_checks": ["DFT at 0 K in the DFT code, on the lowest form that a search with potentials found, but for any that was set aside. r²SCAN relaxed it, and PBEsol and RPBE are single points, scaled to their own bulk volumes. The parted faces keep the boundary's repeat, with no larger reconstruction, and may keep part of the boundary. This sort missed its lab check, of clean boundaries in metals. The median of three of our higher-energy boundaries stood for a polycrystal. The energies were measured hot, and ours are at 0 K. Works of separation are unchecked."], "members": [{"member": "Mo", "r²SCAN": 0.14}, {"member": "Nb", "r²SCAN": 0.11}, {"member": "Ta", "r²SCAN": 0.06}, {"member": "W", "r²SCAN": 0.16}]}]}